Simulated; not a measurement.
{"material": "amorphous SiO₂/largely crystalline HfO₂ with an oxide layer of 75% Ba and 25% Sr", "family": "dipole layers between amorphous silica and largely crystalline hafnia", "design": {"dopant": "Sr", "codopant": "Ba", "share": 75}, "added_cations_1e14_per_cm2": {"Ba": 5.44, "Sr": 1.81}, "method": "Learned potentials made this structure. NEP89 quenched the two films, and PET-MAD relaxed them, and then, with every mass set to 25 u, melted the middle of the stack at 5000 K, held it at 3200 K for 4.5 ps, cooled it to 1400 K in 9 ps and then to 100 K, and relaxed it. r²SCAN at 500 eV (PAW, Γ point, dipole correction) then relaxed it for up to 12 steps, towards 0.12 eV/Å. Atoms tagged 0 stayed where the potentials put them, and those tagged 2 moved as one body. The undoped stacks' and crystalline oxides' values were calculated beforehand in the DFT code, with the same PAW files. A threshold shift is the vacuum step of a blank, which is the same stack with a layer of HfO₂, less this stack's.", "check_against_measurements": "This method missed its check: for six elements, differences between mean shifts were 0.32 V off, where 0.25 was allowed and predicting no change gives 0.44. That supports a large change's direction, and not its size. The other quantities are unchecked. No measured shift was compared for Ba. Measured with Sr alone, in other stacks: the most negative of five caps of unknown dose (Kirsch et al., Applied Physics Letters, 2008), whose shifts were 0.25 to 0.6 V in size (Sivasubramani et al., VLSI Symposium 2007).", "limits": "There is no silicon channel, gate metal or fixed charge, and the layer was put at the interface by hand. The potentials have no explicit long-range electrostatics. PET-MAD's energies favour large dipoles more than r²SCAN's do, so it probably exaggerates differences between layers. The slab's free faces can set its gap. The melt's height is fixed by an assumed volume for each oxide, which the added thickness mostly repeats.", "note": "This is one small glass. Its step scatters from glass to glass by 0.6 to 1.2 V, depending on the layer, so only the mean of many is a prediction. A state's shares are as the DFT code divides it among the atoms, and another division would give other shares.", "zero_of_the_shifts": "The blank only adds HfO₂ to HfO₂, which should shift nothing, yet its vacuum step lies 0.26 ± 0.05 V from that of the stack with no layer, for an unknown cause. So the zero of these shifts is unsure by about that much, and those from the blank were mostly more negative than the measured ones.", "threshold_shift_of_all_cells_V": {"mean": -1.369, "standard_error": 0.078, "cells": 128, "mean_from_the_stack_with_no_layer": -1.104}, "r2SCAN": {"vacuum_step_hafnia_less_silica_eV": 0.667, "slab_gap_eV": 3.53, "highest_filled_state_shares": {"Si": 0.0, "O": 0.96, "Hf": 0.04, "Ba": 0.0, "Sr": 0.0}, "lowest_empty_state_shares": {"Si": 0.25, "O": 0.7, "Hf": 0.01, "Ba": 0.04, "Sr": 0.0}, "threshold_shift_V": -2.749, "largest_force_left_eV_per_angstrom": 0.057, "dopants": {"Ba": {"effective_coordination_number": 5.63, "oxygen_bond_angstrom": 2.689, "share_of_its_oxygens_on_Si": 0.46, "share_of_its_oxygens_on_Hf": 0.75}, "Sr": {"effective_coordination_number": 5.49, "oxygen_bond_angstrom": 2.495, "share_of_its_oxygens_on_Si": 0.5, "share_of_its_oxygens_on_Hf": 0.58}}, "Si_O_Si_bridges": 41, "oxygens_on_one_Si": 14, "O_O_bonds": 0}, "structure_from_the_learned_potentials": {"cell_angstrom": [10.5, 10.5, 29.0], "elements": "Si Si Si O O Si O Si O O O O O Si O Si O Si O O O Si O O Si O O O O O Si Si Si O Si Si O Si O O O O Si O Si O O O O O Si Si O O O Si Si O O O Si O O Si O O O O O O O O Hf O O O Hf O O O O O O O O O O O Hf Hf O O O O Hf O Hf Hf Hf Hf Hf O O O O Hf O Hf O Hf Hf O O O O Hf O O Hf O Hf Hf Hf O O Hf Hf O Hf Hf O O O O Hf O O O O O O O O O Ba O Ba Sr Ba O O Sr Ba Ba O Ba O O O O", "tags": "1000001001111010101000100000111111001100000110100011111111101111011010001222122122122221111112211121212112121222112111222112211122122121112212211111111111111111", "positions_angstrom": [[5.464, 6.385, 16.671], [4.351, 6.326, 8.587], [2.448, 8.462, 7.738], [2.838, 4.144, 5.898], [7.627, 9.33, 5.04], [5.653, 1.527, 7.488], [5.414, 0.512, 8.699], [7.677, 0.293, 5.735], [6.146, 0.677, 6.168], [8.912, 5.316, 11.908], [7.146, 7.177, 12.587], [3.962, 6.074, 10.167], [4.783, 1.265, 12.683], [7.079, 5.138, 5.841], [8.348, 9.436, 11.587], [1.261, 4.443, 6.148], [1.5, 5.202, 10.093], [0.442, 7.311, 6.089], [3.209, 1.466, 9.391], [1.574, 8.473, 6.355], [0.241, 3.421, 5.347], [9.214, 2.897, 5.663], [7.082, 6.6, 16.853], [8.537, 1.519, 5.004], [8.112, 7.9, 5.671], [5.745, 7.101, 8.429], [7.882, 7.853, 7.292], [10.353, 6.924, 7.54], [9.562, 4.443, 9.593], [10.142, 0.699, 11.744], [10.492, 7.9, 8.993], [9.295, 10.376, 10.607], [7.824, 5.743, 13.06], [7.805, 6.426, 9.762], [7.291, 6.694, 8.281], [4.309, 4.074, 6.577], [4.368, 9.874, 10.735], [7.56, 8.759, 12.901], [3.362, 9.729, 8.086], [4.557, 2.524, 6.889], [8.149, 4.062, 5.279], [8.451, 0.153, 7.153], [8.473, 1.536, 8.021], [9.796, 9.33, 9.434], [4.012, 0.066, 9.322], [7.405, 5.312, 7.432], [1.533, 8.316, 9.049], [3.285, 7.091, 7.653], [7.002, 2.208, 8.091], [9.685, 7.836, 5.236], [4.664, 10.148, 12.35], [9.135, 5.777, 10.4], [6.647, 4.666, 13.122], [10.19, 6.977, 10.279], [5.286, 4.847, 16.123], [10.235, 1.623, 13.224], [2.369, 2.194, 10.551], [8.716, 1.105, 9.624], [6.162, 9.602, 12.847], [4.376, 4.826, 8.011], [2.81, 5.238, 11.018], [8.68, 5.802, 14.419], [0.992, 2.665, 9.829], [0.624, 4.132, 9.278], [0.984, 4.418, 7.768], [2.575, 5.928, 12.42], [3.157, 3.566, 11.175], [9.368, 2.627, 7.261], [8.321, 8.65, 14.318], [7.318, 6.586, 5.106], [1.026, 5.926, 5.51], [5.529, 4.662, 5.651], [1.525, 10.087, 20.006], [3.793, 6.413, 22.173], [6.28, 1.167, 23.932], [3.793, 9.913, 22.175], [5.965, 1.8, 18.433], [6.322, 6.414, 21.976], [1.075, 6.409, 21.997], [2.144, 4.643, 19.631], [6.279, 4.665, 23.93], [3.48, 1.159, 23.993], [5.135, 1.19, 20.305], [8.72, 8.161, 23.996], [1.034, 4.66, 23.953], [6.28, 8.17, 23.926], [9.049, 2.906, 22.181], [3.176, 1.608, 15.252], [9.108, 9.629, 19.22], [5.868, 9.652, 19.869], [2.402, 1.319, 19.804], [9.852, 4.403, 19.968], [9.389, 8.442, 17.517], [6.322, 9.92, 21.972], [2.331, 6.41, 23.576], [0.507, 10.131, 18.273], [3.967, 3.295, 16.242], [9.075, 2.568, 19.529], [10.167, 1.158, 22.476], [8.9, 7.226, 15.982], [7.572, 9.911, 23.56], [1.767, 6.433, 17.967], [1.076, 9.911, 21.995], [2.287, 1.18, 11.762], [10.116, 0.933, 20.337], [2.331, 2.909, 23.576], [4.588, 4.758, 20.382], [10.164, 4.658, 22.478], [10.308, 8.553, 20.35], [7.572, 6.411, 23.563], [2.331, 9.91, 23.577], [9.049, 9.909, 22.179], [4.711, 6.471, 18.123], [5.502, 10.317, 18.064], [6.324, 2.909, 21.973], [3.296, 3.097, 20.054], [10.11, 2.76, 17.881], [7.351, 3.296, 18.679], [7.572, 2.908, 23.562], [3.48, 8.16, 23.992], [4.911, 4.663, 22.457], [3.309, 6.526, 19.495], [0.62, 4.645, 18.161], [1.077, 2.905, 21.994], [3.795, 2.912, 22.177], [1.117, 8.299, 17.351], [3.019, 2.241, 13.398], [5.723, 2.12, 16.42], [4.91, 8.164, 22.454], [4.912, 1.163, 22.456], [0.97, 2.752, 13.301], [1.036, 8.162, 23.953], [8.718, 4.658, 23.994], [2.44, 8.479, 19.22], [10.165, 8.161, 22.478], [4.767, 8.069, 20.348], [7.485, 8.558, 19.632], [0.118, 0.598, 14.399], [1.036, 1.162, 23.953], [8.722, 1.157, 23.995], [0.365, 7.474, 15.531], [9.05, 6.41, 22.184], [3.478, 4.662, 23.991], [9.722, 5.51, 16.973], [7.286, 5.92, 19.625], [7.778, 0.774, 19.143], [1.161, 9.0, 13.598], [1.109, 1.231, 16.554], [7.023, 2.514, 11.754], [3.562, 3.955, 14.221], [4.866, 7.366, 15.568], [4.707, 6.129, 13.568], [4.698, 9.909, 15.702], [0.985, 5.08, 14.505], [1.979, 3.788, 16.767], [7.824, 3.671, 15.929], [3.623, 9.364, 13.248], [4.194, 2.913, 18.29], [8.822, 2.375, 13.418], [2.165, 9.409, 16.197]]}, "structure_after_r2SCAN": {"cell_angstrom": [10.5, 10.5, 29.0], "elements": "Si Si Si O O Si O Si O O O O O Si O Si O Si O O O Si O O Si O O O O O Si Si Si O Si Si O Si O O O O Si O Si O O O O O Si Si O O O Si Si O O O Si O O Si O O O O O O O O Hf O O O Hf O O O O O O O O O O O Hf Hf O O O O Hf O Hf Hf Hf Hf Hf O O O O Hf O Hf O Hf Hf O O O O Hf O O Hf O Hf Hf Hf O O Hf Hf O Hf Hf O O O O Hf O O O O O O O O O Ba O Ba Sr Ba O O Sr Ba Ba O Ba O O O O", "tags": "1000001001111010101000100000111111001100000110100011111111101111011010001222122122122221111112211121212112121222112111222112211122122121112212211111111111111111", "positions_angstrom": [[5.304, 6.454, 16.477], [4.351, 6.326, 8.587], [2.448, 8.462, 7.738], [2.838, 4.144, 5.898], [7.627, 9.33, 5.04], [5.653, 1.527, 7.488], [5.411, 0.517, 8.696], [7.677, 0.293, 5.735], [6.146, 0.677, 6.168], [8.912, 5.377, 11.9], [7.001, 7.187, 12.415], [3.917, 6.062, 10.148], [4.608, 1.216, 12.655], [7.079, 5.138, 5.841], [8.211, 9.409, 11.43], [1.261, 4.443, 6.148], [1.426, 5.191, 10.047], [0.442, 7.311, 6.089], [3.204, 1.508, 9.309], [1.574, 8.473, 6.355], [0.241, 3.421, 5.347], [9.214, 2.897, 5.663], [6.906, 6.652, 16.731], [8.537, 1.519, 5.004], [8.112, 7.9, 5.671], [5.745, 7.101, 8.429], [7.882, 7.853, 7.292], [10.353, 6.924, 7.54], [9.506, 4.454, 9.548], [10.086, 0.6, 11.702], [10.49, 7.898, 8.982], [9.232, 10.339, 10.552], [7.649, 5.739, 12.893], [7.806, 6.447, 9.752], [7.291, 6.694, 8.281], [4.309, 4.074, 6.577], [4.305, 9.859, 10.67], [7.428, 8.753, 12.754], [3.362, 9.729, 8.086], [4.557, 2.524, 6.889], [8.149, 4.062, 5.279], [8.451, 0.153, 7.153], [8.473, 1.536, 8.021], [9.777, 9.323, 9.368], [3.987, 0.095, 9.293], [7.405, 5.312, 7.432], [1.53, 8.316, 9.043], [3.285, 7.091, 7.653], [7.002, 2.208, 8.091], [9.685, 7.836, 5.236], [4.534, 10.108, 12.29], [9.13, 5.786, 10.385], [6.474, 4.672, 12.771], [10.187, 6.984, 10.267], [5.12, 4.946, 15.852], [10.093, 1.636, 13.106], [2.301, 2.18, 10.462], [8.703, 1.102, 9.595], [6.062, 9.636, 12.735], [4.376, 4.826, 8.011], [2.732, 5.228, 10.966], [8.367, 5.789, 14.32], [0.916, 2.626, 9.738], [0.558, 4.111, 9.252], [0.984, 4.418, 7.768], [2.44, 5.942, 12.338], [3.075, 3.557, 11.08], [9.368, 2.627, 7.261], [8.21, 8.655, 14.15], [7.318, 6.586, 5.106], [1.026, 5.926, 5.51], [5.529, 4.662, 5.651], [1.324, 10.16, 19.754], [3.582, 6.494, 21.911], [6.069, 1.248, 23.67], [3.582, 9.993, 21.913], [5.761, 1.888, 18.226], [6.111, 6.494, 21.714], [0.864, 6.49, 21.735], [1.932, 4.672, 19.424], [6.068, 4.745, 23.668], [3.269, 1.24, 23.731], [4.861, 1.298, 20.057], [8.509, 8.242, 23.734], [0.823, 4.74, 23.691], [6.069, 8.25, 23.664], [8.838, 2.987, 21.919], [2.993, 1.662, 15.128], [8.899, 9.715, 18.997], [5.674, 9.722, 19.633], [2.141, 1.414, 19.39], [9.637, 4.486, 19.751], [9.18, 8.487, 17.312], [6.111, 10.001, 21.71], [2.12, 6.491, 23.314], [0.285, 10.169, 18.04], [3.814, 3.385, 16.05], [8.854, 2.648, 19.332], [9.956, 1.239, 22.214], [8.706, 7.259, 15.818], [7.362, 9.992, 23.298], [1.558, 6.484, 17.794], [0.865, 9.992, 21.733], [2.2, 1.132, 11.632], [9.907, 1.005, 20.079], [2.12, 2.99, 23.314], [4.363, 4.844, 20.124], [9.953, 4.739, 22.216], [10.101, 8.628, 20.098], [7.361, 6.492, 23.301], [2.12, 9.991, 23.315], [8.838, 9.99, 21.917], [4.483, 6.509, 17.882], [5.306, 10.417, 17.846], [6.113, 2.99, 21.711], [3.091, 3.133, 19.82], [9.883, 2.833, 17.672], [7.158, 3.376, 18.448], [7.361, 2.988, 23.3], [3.269, 8.241, 23.73], [4.7, 4.744, 22.195], [3.123, 6.56, 19.296], [0.427, 4.706, 17.974], [0.866, 2.985, 21.732], [3.584, 2.992, 21.915], [0.91, 8.339, 17.157], [2.849, 2.26, 13.284], [5.547, 2.204, 16.209], [4.699, 8.245, 22.192], [4.701, 1.243, 22.194], [0.818, 2.768, 13.09], [0.825, 8.242, 23.691], [8.507, 4.738, 23.732], [2.23, 8.55, 19.0], [9.954, 8.241, 22.216], [4.566, 8.143, 20.081], [7.276, 8.634, 19.378], [-0.027, 0.688, 14.336], [0.825, 1.243, 23.691], [8.511, 1.238, 23.733], [0.175, 7.479, 15.343], [8.839, 6.491, 21.922], [3.268, 4.743, 23.729], [9.528, 5.556, 16.782], [7.138, 6.002, 19.411], [7.545, 0.86, 18.968], [1.004, 9.057, 13.509], [0.98, 1.323, 16.484], [6.782, 2.422, 11.648], [3.422, 3.978, 14.021], [4.77, 7.471, 15.372], [4.575, 6.191, 13.428], [4.51, 9.982, 15.55], [0.785, 5.112, 14.346], [1.788, 3.868, 16.55], [7.705, 3.67, 15.807], [3.508, 9.243, 13.116], [4.025, 3.032, 18.064], [8.666, 2.365, 13.198], [1.974, 9.431, 15.994]]}, "run_times": ["melt and quench of 2 cells with the learned potential PET-MAD, 64 runs (160 atoms): 3,698 to 8,943 s each on 4 vCPUs (AMD EPYC, Intel Xeon).", "r²SCAN relaxation, 128 runs (160 atoms): 133 to 767 s each on 16 vCPUs (AMD EPYC, Intel Xeon).", "HSE06 single point, 4 runs (160 atoms): 456 to 1,087 s each on 16 vCPUs (AMD EPYC, Intel Xeon)."]}